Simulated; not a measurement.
{"formula": "CaLa3Al8", "space_group": "R3m", "property": "relaxed structure and formation energy", "method": {"name": "r²SCAN", "program": "dft", "known_error": "On alloys and other crystals with few anions or none in our tests, it missed measured formation enthalpies by 0.05 eV per atom and volumes by 1.5% on average. Its competing phases and elements may have used one too. Put on one zero, their energies agreed within 0.13 meV per atom in nine of ten, but about one magnetic run in fifty ended in another state."}, "notes": ["A learned potential took the relaxation's first steps, and DFT finished it. No distortion of lower symmetry was looked for, except any that an order of spins or orbitals brings, so the crystal may be unstable against one.", "The hull is built from a list of measured and predicted phases of these elements, in the same method. Most of those were relaxed by a learned potential and then loosely by DFT, which in a few left the potential's cell as it was.", "The states at the Fermi level are averaged over about 0.1 eV.", "A label such as La1 counts that element's sites, in the structure's order.", "The formation energy is relative to fcc Ca, double hcp La and fcc Al.", "Our list of phases has no other structure of this formula, so none was compared."], "structure": {"cell": {"a": 5.721, "c": 28.073}, "sites": [["Ca", "3a", 0, 0, 0], ["La", "3a", 0, 0, 0.1241], ["La", "3a", 0, 0, 0.4994], ["La", "3a", 0, 0, 0.6253], ["Al", "3a", 0, 0, 0.3125], ["Al", "3a", 0, 0, 0.812], ["Al", "9b", 0.1666, 0.8334, 0.3953], ["Al", "9b", 0.1669, 0.8331, 0.896]], "relaxed_in": "r²SCAN", "before_relaxation": {"source": "a calculated one from the Alexandria database", "space_group": "R3m", "cell": {"a": 5.722, "c": 28.19}, "sites": [["Ca", "3a", 0, 0, 0], ["La", "3a", 0, 0, 0.1238], ["La", "3a", 0, 0, 0.4994], ["La", "3a", 0, 0, 0.6257], ["Al", "3a", 0, 0, 0.3125], ["Al", "3a", 0, 0, 0.8119], ["Al", "9b", 0.1665, 0.8335, 0.3956], ["Al", "9b", 0.1669, 0.8331, 0.8958]]}}, "values": {"formation_energy_eV_per_atom": -0.493, "energy_above_hull_meV_per_atom": 4, "cohesive_energy_eV_per_atom": 4.04, "band_gap_eV": 0.0, "states_at_fermi_level_per_eV_per_atom": 0.68, "unenhanced_sommerfeld_coefficient_mJ_per_K2_per_mol_of_atoms": 1.61, "density_g_per_cm3": 4.21, "volume_Å3_per_atom": 22.11, "magnetic_order": "none", "dimensions_of_bonding": 3, "is_polar": true, "nearest_neighbours_Å": {"Al–Al": 2.85, "La–Al": 3.34, "Ca–Al": 3.35}, "neighbours": {"Ca": "12 Al at 3.35 Å and 4 La (1 at 3.48 and 3 at 3.50 Å)", "La1": "12 Al (6 at 3.35, 3 at 3.36 and 3 at 3.39 Å), 1 Ca at 3.48 Å and 3 La at 3.51 Å", "La2": "12 Al (3 at 3.35, 3 at 3.36 and 6 at 3.37 Å) and 4 La (3 at 3.51 and 1 at 3.53 Å)", "La3": "12 Al (3 at 3.34, 3 at 3.35 and 6 at 3.36 Å), 3 Ca at 3.50 Å and 1 La at 3.53 Å", "Al1": "6 Al (3 at 2.85 and 3 at 2.86 Å), 3 La at 3.35 Å and 3 Ca at 3.35 Å [icosahedron]", "Al2": "6 Al (3 at 2.86 and 3 at 2.88 Å) and 6 La (3 at 3.35 and 3 at 3.36 Å) [icosahedron]", "Al3": "6 Al (1 at 2.85 and 5 at 2.86 Å), 4 La (1 at 3.34, 2 at 3.35 and 1 at 3.36 Å) and 2 Ca at 3.35 Å [icosahedron]", "Al4": "6 Al (5 at 2.86 and 1 at 2.88 Å), 1 Ca at 3.35 Å and 5 La (2 at 3.36, 2 at 3.37 and 1 at 3.39 Å) [icosahedron]"}, "lowest_mixture_of_other_formulas": [{"formula": "LaAl2", "space_group": "Fd-3m", "share_of_atoms": 0.75, "formation_energy_eV_per_atom": -0.541, "structure_is_from": "the Materials Project"}, {"formula": "CaAl2", "space_group": "Fd-3m", "share_of_atoms": 0.25, "formation_energy_eV_per_atom": -0.363, "structure_is_from": "the Materials Project"}], "energy_above_that_mixture_meV_per_atom": 4}, "notes_on_the_results": {"notes": ["The relaxed crystal is itself among the listed phases, one from Alexandria.", "No lower state came from starting with parallel or opposed spins. The first, coarse run had moments, which died in the relaxation."]}, "run_times": {"relaxation_and_ground_state": ["The learned potential PET-MAD, first guess at the structure, which DFT may not use (12 atoms): 13 s on 4 vCPUs (AMD EPYC).", "r²SCAN single point, 9 runs (12 atoms): from 9 s (108 k-points, light settings) to 25 s (108 k-points, spin-polarised, light settings) on 4 vCPUs (AMD EPYC), summing to 2.9 min.", "r²SCAN single point, 2 runs (24 atoms, 98 k-points, spin-polarised, light settings): 15 s each on 16 vCPUs (AMD EPYC).", "r²SCAN relaxation, 2 runs (12 atoms, 196 k-points, spin-polarised, 4 steps): 15 to 18 s each on 16 vCPUs (AMD EPYC).", "r²SCAN single point with band energies (12 atoms, 196 k-points, bands at 98 k-points): 14 s on 16 vCPUs (AMD EPYC).", "Together these used 33 vCPU-minutes."]}}